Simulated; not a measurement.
{"material": "Fm-3m ScB₁₂(111) on P-3m1 PtTe₂(0001)", "family": "joints between two conductors", "design": {"substrate": "PtTe2", "film": "ScB12", "fit": 1}, "method": "One abrupt interface between two stoichiometric slabs in vacuum, at 0 K, with the film strained to the substrate. Indices are on the axes of each space group's standard setting. Each crystal was relaxed beforehand in r²SCAN+rVV10 in VASP. The learned potential PET-MAD ranked its faces and endings, and with D3 chose the arrangement, and but for magnetic metals and some other magnets set the film's thinning and inner displacements and each slab's far face, which DFT holds as they are. r²SCAN+rVV10 in our DFT code (PAW, 480 eV, dipole correction) relaxed up to 6 Å on each side of the interface, and the same atoms of each slab alone, for up to three pairs of endings. The values are those of the pair with the highest work of separation less the cost of its two cuts, which is the potential's less what the bare slabs gain in DFT.", "check_against_measurements": {"summary": "The works were compared with published values for 30 pairs. The 6 pairs of solid elements, whose values rest on estimated surface energies, were 0.27 J/m² off (root mean square), but the 24 of a metal on a carbide, nitride or boride, mostly measured as liquid drops and then raised by 28% (the median by which the solid metals' calculated surface energies exceed their liquids' measured surface tensions), were 1.3 J/m² too high on average, and their differences hardly beat predicting none (1.15 against 1.26 J/m²). The work functions of 41 faces, nearly all of elements, were 0.31 eV off, and 0.11 eV too low on average. Works between other compounds, and the distance, are unchecked. About a fifth of the library was added after this comparison: most of its magnets, ordered alloys and semimetals, every crystal of over 24 atoms, and those with Pr, Nd or a noble gas.", "properties": {"work of separation": {"bar": "missed, with an error in a change of 1.18 J/m², against a bar of 0.45 and 1.44 for predicting no change", "least_change_taken_as_resolved": "1.45 J/m²"}, "contact potential": {"bar": "missed, with an error in a change of 0.41 eV, against a bar of 0.30 and 0.82 for predicting no change", "least_change_taken_as_resolved": "0.45 eV"}}}, "warnings": ["Nothing tests how far the two crystals would react in time, or whether this interface could be grown. Other faces, endings or oxygen contents can give very different values."], "caution": "Some of these results are doubtful; see the notes after them.", "substrate": {"formula": "PtTe2", "space_group": "P-3m1", "lattice_lengths_A": [4.042, 4.042, 5.304], "face": "(0001)", "cells_in_the_ending": 1, "outer_planes_before_relaxing": "Te, Pt at 1.4 Å, Te at 2.7 Å", "on_the_relaxed_bare_face": "each element's outermost atom lies at a depth of 0.0 Å for Te and 1.4 Å for Pt", "bare_work_function_eV": 4.48}, "film": {"formula": "ScB12", "space_group": "Fm-3m", "lattice_lengths_A": [7.398, 7.398, 7.398], "face": "(111)", "cells_in_the_ending": 1, "outer_planes_before_relaxing": "B₃, Sc at 0.7 Å, B₃ at 1.4 Å, B₆ at 2.8 Å", "on_the_relaxed_bare_face": "each element's outermost atom lies at a depth of 0.0 Å for B and 0.7 Å for Sc", "note": "The lattice lengths are the unstrained crystal's, and the bare levels the strained film's.", "bare_work_function_eV": 5.19}, "fit": "4 cells of ScB₁₂(111) on 7 of PtTe₂(0001), with [01-1] along [5-4-10], in 99.1 Å² and 219 atoms; the film is strained by +2.2% and +2.2% in the plane and −0.3% along its normal", "values": {"work_of_separation_J_per_m2": 1.02, "shortest_distance_across_A": 2.28, "contact_potential_eV": 0.71}, "standard_errors": {}, "definitions": {"work_of_separation_J_per_m2": "The energy to part the interface into two relaxed slabs, with the film still strained.", "shortest_distance_across_A": "The shortest distance between an atom of the substrate and one of the film.", "contact_potential_eV": "The film's work function less the substrate's, on the bare faces that join."}, "search": ["the learned potential PET-MAD, with D3's dispersion, relaxed 32 placings of 2 pairs of endings, and has a work of separation of 1.12 J/m² for this one", "PtTe₂ ends, before relaxing and in one cell of its face, in Te, Pt at 1.4 Å, Te at 2.7 Å", "ScB₁₂ ends, before relaxing and in one cell of its face, in B₃, Sc at 0.7 Å, B₃ at 1.4 Å, B₆ at 2.8 Å"], "other_endings": ["in the same DFT with ScB₁₂ ending in B₆, B₃ at 1.4 Å, Sc at 2.1 Å, B₃ at 2.8 Å, which ranks 0.07 J/m² behind: contact potential +1.10 eV and work of separation 0.80 J/m², with a bare work function of 5.58 eV for ScB₁₂ and B–Te nearest across (its joined cell's furthest atom, of B, moved 0.47 Å)"], "bonding": "shortest distance across 2.28 Å (B–Te, the film's atom first); contacts within 1.17 times their covalent radii and 0.7 Å of both atoms' shortest: B–Te 9.1 per nm² at 2.28–2.55 Å", "structure": {"cell_A": [[-2.021, 10.503, 0.0], [-8.085, -7.002, 0.0], [0.0, 0.0, 40.32]], "symbols": "Te Pt Te Te Pt Te Te Pt Te Te Pt Te Te Pt Te Te Pt Te Te Pt Te Te Pt Te Te Pt Te Te Pt Te Te Pt Te Te Pt Te Te Pt Te Te Pt Te Te Pt Te Te Pt Te Te Pt Te Te Pt Te Te Pt Te Te Pt Te Te Pt Te B B B B B B B B B Sc B B B B B B B B B B B B Sc B B B B B B B B B B B B Sc B B B B B B B B B B B B Sc B B B B B B B B B B B B Sc B B B B B B B B B B B B Sc B B B B B B B B B B B B Sc B B B B B B B B B B B B Sc B B B B B B B B B B B B Sc B B B B B B B B B B B B Sc B B B B B B B B B B B B Sc B B B B B B B B B B B B Sc B B B", "substrate_atoms": 63, "positions_from_the_learned_potential_A": [[-4.05, -2.34, 6.7], [-6.07, -3.51, 8.09], [-6.07, -1.17, 9.44], [-4.04, -2.33, 12.09], [-6.06, -3.5, 13.46], [-6.06, -1.17, 14.82], [-3.97, -2.32, 17.44], [-6.02, -3.47, 18.75], [-6.08, -1.07, 20.0], [-6.07, 1.16, 6.7], [-8.09, -0.0, 8.09], [-8.09, 2.33, 9.44], [-6.06, 1.17, 12.09], [-8.08, -0.0, 13.46], [-8.08, 2.33, 14.82], [-6.12, 1.18, 17.33], [-8.13, 0.02, 18.74], [-7.96, 2.31, 20.22], [-2.03, 1.16, 6.7], [-4.05, -0.0, 8.09], [-4.05, 2.33, 9.44], [-2.02, 1.17, 12.09], [-4.04, -0.0, 13.46], [-4.04, 2.33, 14.82], [-2.04, 1.1, 17.43], [-4.04, 0.02, 18.75], [-4.08, 2.45, 20.23], [-4.05, 4.66, 6.7], [-6.07, 3.5, 8.09], [-6.07, 5.83, 9.44], [-4.04, 4.67, 12.09], [-6.06, 3.5, 13.46], [-6.06, 5.83, 14.82], [-4.02, 4.61, 17.33], [-6.06, 3.5, 18.67], [-6.14, 5.74, 20.23], [-8.09, 4.66, 6.7], [-2.02, 10.5, 8.09], [-8.09, -4.67, 9.44], [-8.08, 4.67, 12.09], [0.0, 0.0, 13.46], [-8.08, -4.67, 14.82], [-8.04, 4.72, 17.33], [-10.08, 3.49, 18.75], [-7.99, -4.7, 20.0], [-8.09, -2.34, 6.7], [-2.02, 3.5, 8.09], [-2.03, 5.83, 9.44], [-8.08, -2.33, 12.09], [-2.02, 3.5, 13.46], [-2.02, 5.83, 14.82], [-8.08, -2.33, 17.32], [-2.01, 3.45, 18.74], [-2.09, 5.77, 19.99], [-2.03, 8.16, 6.7], [-4.05, 7.0, 8.09], [-2.03, -1.17, 9.44], [-2.02, 8.17, 12.09], [-4.04, 7.0, 13.46], [-2.02, -1.17, 14.82], [-2.06, 8.22, 17.43], [-4.05, 6.99, 18.74], [-2.02, -1.17, 20.51], [-3.46, 5.5, 33.32], [-4.72, 4.21, 33.27], [-1.83, 4.93, 33.32], [-1.64, 3.14, 33.27], [-4.5, 2.52, 33.62], [-2.85, 1.95, 33.62], [-7.1, 3.36, 32.02], [-5.34, 2.75, 32.03], [-5.73, 4.46, 31.91], [-3.05, 4.03, 31.18], [-8.08, 3.12, 30.63], [-4.72, 1.95, 30.63], [-5.39, 5.44, 30.59], [-1.37, 3.47, 29.18], [-2.68, 2.34, 29.18], [-4.71, 4.63, 29.18], [-4.39, 2.93, 29.17], [-7.39, 2.31, 29.17], [-5.76, 1.74, 29.17], [-1.02, 4.45, 27.73], [-4.37, 5.62, 27.73], [-3.71, 2.14, 27.73], [-6.07, 3.49, 27.05], [-2.02, 4.26, 26.36], [-3.73, 4.83, 26.37], [-3.38, 3.08, 26.37], [-4.42, 2.86, 24.93], [-5.72, 1.73, 24.88], [-7.76, 4.06, 24.89], [-7.42, 2.37, 24.95], [-6.36, 5.21, 24.95], [-4.73, 4.65, 24.9], [-4.08, 3.77, 23.45], [-2.36, 3.32, 23.45], [-2.77, 5.05, 23.42], [-3.99, 1.1, 23.0], [-5.08, 3.36, 22.14], [-6.45, 4.42, 22.14], [-6.68, 2.7, 22.14], [-6.5, -3.25, 33.32], [-7.75, -4.54, 33.27], [-4.86, -3.82, 33.32], [-6.69, 4.89, 33.27], [-7.53, -6.23, 33.62], [-7.9, 3.7, 33.62], [-2.04, 1.61, 32.02], [-0.29, 1.0, 32.03], [-0.68, 2.71, 31.91], [-6.08, -4.72, 31.18], [-3.03, 1.37, 30.63], [-9.77, 3.7, 30.63], [-8.42, -3.31, 30.59], [-6.43, 5.22, 29.18], [-7.73, 4.09, 29.18], [-7.75, -4.12, 29.18], [-7.42, -5.82, 29.17], [-2.33, 0.56, 29.17], [-0.7, -0.01, 29.17], [-6.08, 6.2, 27.73], [-7.41, -3.13, 27.73], [-8.76, 3.89, 27.73], [-1.02, 1.74, 27.05], [-7.06, 6.03, 26.37], [-6.74, -3.89, 26.36], [-8.39, 4.85, 26.37], [-7.44, -5.84, 24.97], [-0.67, 0.04, 25.03], [-2.72, 2.29, 24.9], [-2.4, 0.57, 24.92], [-1.32, 3.46, 24.92], [-7.76, -4.08, 24.89], [-7.04, -4.94, 23.42], [-7.3, 5.08, 23.45], [-5.76, -3.71, 23.44], [-9.18, 2.89, 23.0], [-8.13, -5.24, 22.15], [-1.67, 2.21, 22.45], [-1.3, 0.6, 22.17], [-2.45, 0.25, 33.32], [-3.71, -1.04, 33.27], [-0.81, -0.32, 33.32], [-2.65, 8.39, 33.27], [-3.49, -2.73, 33.62], [-3.86, 7.2, 33.62], [-6.09, -1.89, 32.02], [-4.33, -2.5, 32.03], [-4.72, -0.8, 31.91], [-2.04, -1.22, 31.18], [-7.07, -2.14, 30.63], [-5.73, 7.2, 30.63], [-4.38, 0.19, 30.59], [-2.38, 8.72, 29.18], [-3.69, 7.59, 29.18], [-3.7, -0.62, 29.18], [-3.38, -2.32, 29.17], [-6.38, -2.94, 29.17], [-4.75, -3.51, 29.17], [-2.04, 9.7, 27.73], [-3.36, 0.37, 27.73], [-4.72, 7.39, 27.73], [-5.06, -1.77, 27.05], [-3.02, 9.46, 26.4], [-2.65, -0.36, 26.4], [-4.44, 8.36, 26.4], [-3.35, -2.39, 24.91], [-4.69, -3.52, 24.89], [-6.76, -1.19, 24.88], [-6.41, -2.89, 24.9], [-5.39, -0.05, 24.98], [-3.76, -0.63, 25.04], [-3.03, -1.26, 23.58], [-3.46, 8.49, 23.57], [-1.59, -0.26, 23.57], [-5.03, 6.47, 23.0], [-3.92, -1.44, 22.18], [-5.54, -0.92, 22.15], [-5.13, -2.56, 22.44], [-7.51, 2.0, 33.32], [-8.76, 0.71, 33.27], [-5.87, 1.43, 33.32], [-5.68, -0.36, 33.27], [-8.54, -0.98, 33.62], [-6.89, -1.55, 33.62], [-3.05, 6.86, 32.02], [-1.3, 6.25, 32.03], [-1.69, 7.96, 31.91], [-7.09, 0.53, 31.18], [-4.04, 6.62, 30.63], [-8.76, -1.55, 30.63], [-9.44, 1.94, 30.59], [-5.42, -0.03, 29.18], [-6.72, -1.16, 29.18], [-8.76, 1.13, 29.18], [-8.43, -0.57, 29.17], [-3.34, 5.81, 29.17], [-1.71, 5.24, 29.17], [-5.07, 0.95, 27.73], [-8.42, 2.12, 27.73], [-7.75, -1.37, 27.73], [-2.03, 6.99, 27.05], [-6.08, 0.81, 26.37], [-7.77, 1.35, 26.37], [-7.41, -0.41, 26.36], [-8.47, -0.61, 24.92], [-1.68, 5.24, 24.9], [-3.67, 7.54, 25.03], [-3.36, 5.84, 24.96], [-2.34, 8.77, 24.92], [-8.78, 1.19, 24.89], [-8.06, 0.34, 23.45], [-6.34, -0.13, 23.43], [-6.84, 1.63, 23.45], [-8.12, -2.35, 23.09], [-9.36, 0.3, 22.45], [-2.85, 7.81, 22.18], [-2.48, 6.14, 22.15]], "relaxed_positions_A": [[-4.05, -2.34, 6.7], [-6.07, -3.51, 8.09], [-6.07, -1.17, 9.44], [-4.04, -2.33, 12.09], [-6.06, -3.5, 13.46], [-6.06, -1.17, 14.82], [-3.99, -2.33, 17.46], [-6.06, -3.48, 18.74], [-6.11, -1.11, 20.04], [-6.07, 1.16, 6.7], [-8.09, -0.0, 8.09], [-8.09, 2.33, 9.44], [-6.06, 1.17, 12.09], [-8.08, 0.0, 13.46], [-8.08, 2.33, 14.82], [-6.15, 1.16, 17.33], [-8.14, 0.01, 18.74], [-7.95, 2.3, 20.23], [-2.03, 1.16, 6.7], [-4.05, -0.0, 8.09], [-4.05, 2.33, 9.44], [-2.02, 1.17, 12.09], [-4.04, 0.0, 13.46], [-4.04, 2.33, 14.82], [-2.06, 1.09, 17.48], [-4.07, 0.01, 18.77], [-4.13, 2.48, 20.23], [-4.05, 4.66, 6.7], [-6.07, 3.5, 8.09], [-6.07, 5.83, 9.44], [-4.04, 4.67, 12.09], [-6.06, 3.5, 13.46], [-6.06, 5.83, 14.82], [-4.03, 4.61, 17.35], [-6.09, 3.5, 18.65], [-6.19, 5.69, 20.23], [-8.09, 4.66, 6.7], [-2.02, 10.5, 8.09], [-8.09, -4.67, 9.44], [-8.08, 4.67, 12.09], [0.0, 0.0, 13.46], [-8.08, -4.67, 14.82], [-8.08, 4.73, 17.33], [-10.1, 3.5, 18.79], [-8.03, -4.69, 20.05], [-8.09, -2.34, 6.7], [-2.02, 3.5, 8.09], [-2.03, 5.83, 9.44], [-8.08, -2.33, 12.09], [-2.02, 3.5, 13.46], [-2.02, 5.83, 14.82], [-8.11, -2.33, 17.31], [-2.03, 3.46, 18.75], [-2.1, 5.78, 20.04], [-2.03, 8.16, 6.7], [-4.05, 7.0, 8.09], [-2.03, -1.17, 9.44], [-2.02, 8.17, 12.09], [-4.04, 7.0, 13.46], [-2.02, -1.17, 14.82], [-2.08, 8.23, 17.46], [-4.07, 6.98, 18.77], [-2.03, -1.19, 20.59], [-3.48, 5.51, 33.4], [-4.73, 4.22, 33.35], [-1.84, 4.94, 33.4], [-1.65, 3.15, 33.35], [-4.51, 2.53, 33.7], [-2.86, 1.96, 33.7], [-7.11, 3.37, 32.1], [-5.35, 2.76, 32.11], [-5.74, 4.46, 31.99], [-3.06, 4.04, 31.26], [-8.1, 3.12, 30.71], [-4.73, 1.96, 30.71], [-5.4, 5.45, 30.67], [-1.38, 3.48, 29.26], [-2.69, 2.35, 29.26], [-4.73, 4.64, 29.26], [-4.4, 2.94, 29.25], [-7.4, 2.32, 29.25], [-5.77, 1.75, 29.25], [-1.04, 4.46, 27.81], [-4.39, 5.63, 27.81], [-3.72, 2.14, 27.81], [-6.08, 3.49, 27.13], [-2.02, 4.26, 26.44], [-3.73, 4.86, 26.45], [-3.41, 3.1, 26.45], [-4.42, 2.88, 25.0], [-5.74, 1.76, 24.98], [-7.76, 4.09, 24.97], [-7.44, 2.39, 25.01], [-6.36, 5.26, 24.99], [-4.73, 4.68, 24.96], [-4.09, 3.79, 23.51], [-2.38, 3.31, 23.53], [-2.78, 5.05, 23.51], [-4.0, 1.12, 23.1], [-5.08, 3.4, 22.2], [-6.5, 4.4, 22.2], [-6.65, 2.68, 22.22], [-6.51, -3.25, 33.4], [-7.76, -4.53, 33.35], [-4.87, -3.82, 33.4], [-6.7, 4.9, 33.35], [-7.54, -6.22, 33.7], [-7.91, 3.71, 33.7], [-2.05, 1.62, 32.1], [-0.3, 1.01, 32.11], [-0.69, 2.71, 31.99], [-6.09, -4.71, 31.26], [-3.04, 1.37, 30.71], [-9.78, 3.71, 30.71], [-8.44, -3.3, 30.67], [-6.44, 5.23, 29.26], [-7.75, 4.1, 29.26], [-7.76, -4.12, 29.26], [-7.43, -5.81, 29.25], [-2.35, 0.57, 29.25], [-0.71, 0.0, 29.25], [-6.09, 6.21, 27.81], [-7.42, -3.12, 27.81], [-8.77, 3.89, 27.81], [-1.03, 1.74, 27.13], [-7.06, 6.01, 26.45], [-6.75, -3.88, 26.45], [-8.43, 4.85, 26.45], [-7.44, -5.83, 25.02], [-0.67, 0.04, 25.06], [-2.71, 2.31, 25.01], [-2.38, 0.61, 25.05], [-1.32, 3.5, 24.98], [-7.76, -4.06, 24.97], [-7.05, -4.93, 23.51], [-7.33, 5.07, 23.52], [-5.75, -3.71, 23.54], [-9.17, 2.91, 23.1], [-8.17, -5.23, 22.26], [-1.73, 2.24, 22.47], [-1.37, 0.64, 22.24], [-2.46, 0.26, 33.4], [-3.72, -1.03, 33.35], [-0.83, -0.31, 33.4], [-2.66, 8.4, 33.35], [-3.5, -2.72, 33.7], [-3.87, 7.21, 33.7], [-6.1, -1.88, 32.1], [-4.34, -2.49, 32.11], [-4.73, -0.79, 31.99], [-2.05, -1.21, 31.26], [-7.08, -2.13, 30.71], [-5.74, 7.21, 30.71], [-4.39, 0.2, 30.67], [-2.4, 8.73, 29.26], [-3.7, 7.6, 29.26], [-3.72, -0.61, 29.26], [-3.39, -2.31, 29.25], [-6.39, -2.93, 29.25], [-4.76, -3.5, 29.25], [-2.05, 9.71, 27.81], [-3.38, 0.38, 27.81], [-4.73, 7.39, 27.81], [-5.07, -1.76, 27.13], [-3.03, 9.53, 26.48], [-2.72, -0.38, 26.48], [-4.39, 8.35, 26.48], [-3.39, -2.35, 25.05], [-4.7, -3.49, 25.02], [-6.75, -1.17, 24.98], [-6.42, -2.87, 25.0], [-5.39, -0.01, 25.01], [-3.75, -0.57, 25.05], [-3.04, -1.34, 23.63], [-3.41, 8.54, 23.63], [-1.67, -0.22, 23.64], [-5.05, 6.51, 23.09], [-3.95, -1.51, 22.23], [-5.58, -0.95, 22.25], [-5.16, -2.61, 22.48], [-7.52, 2.01, 33.4], [-8.77, 0.72, 33.35], [-5.88, 1.44, 33.4], [-5.69, -0.35, 33.35], [-8.55, -0.97, 33.7], [-6.9, -1.54, 33.7], [-3.07, 6.87, 32.1], [-1.31, 6.26, 32.11], [-1.7, 7.96, 31.99], [-7.1, 0.54, 31.26], [-4.05, 6.62, 30.71], [-8.77, -1.54, 30.71], [-9.45, 1.95, 30.67], [-5.43, -0.03, 29.26], [-6.73, -1.15, 29.26], [-8.77, 1.14, 29.26], [-8.44, -0.56, 29.25], [-3.36, 5.82, 29.25], [-1.73, 5.25, 29.25], [-5.08, 0.96, 27.81], [-8.43, 2.13, 27.81], [-7.76, -1.36, 27.81], [-2.04, 7.0, 27.13], [-6.07, 0.79, 26.45], [-7.76, 1.39, 26.45], [-7.44, -0.39, 26.45], [-8.46, -0.6, 25.0], [-1.69, 5.26, 24.99], [-3.7, 7.56, 25.06], [-3.37, 5.86, 25.02], [-2.35, 8.77, 25.03], [-8.79, 1.2, 25.0], [-8.09, 0.38, 23.53], [-6.39, -0.14, 23.51], [-6.83, 1.63, 23.53], [-8.09, -2.31, 23.14], [-9.35, 0.36, 22.47], [-2.82, 7.85, 22.22], [-2.48, 6.16, 22.25]], "largest_force_eV_per_A": 0.057}, "notes_on_the_results": {"warnings": ["ScB₁₂ has few states at its Fermi level, which its faces, strain or doping can therefore move, and it's calculated without spin–orbit coupling."]}, "run_times": ["structure search with the learned potential PET-MAD and D3 (219 atoms): 605 s on 16 vCPUs (AMD EPYC).", "r²SCAN+rVV10 relaxation of a slab in our DFT code, 7 runs (63 to 219 atoms): 44 to 2,643 s each on 16 vCPUs (Intel Xeon).", "r²SCAN+rVV10 single point of a slab in our DFT code, 2 runs (219 atoms): 356 to 509 s each on 60 vCPUs (AMD EPYC, Intel Xeon).", "r²SCAN+rVV10 single point of a slab in our DFT code, 3 runs (63 to 156 atoms): 242 to 495 s each on 16 vCPUs (Intel Xeon)."]}